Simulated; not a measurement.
{"formula": "C9H13CuIN9S3", "space_group": "P-1", "property": "Bader charges", "method": {"name": "r²SCAN+rVV10, with Bader's analysis of the density", "program": "our DFT code", "known_error": "In our tests on over 100 crystals, our DFT code's and VASP's mean charges of an element differed by 0.01 e in the median, and by about 0.3 e at most, in perchlorates, where our DFT code's match a calculation with all the electrons."}, "notes": ["Sites are numbered by element in the order of the structure's list, and are given only where an element's atoms differ by 0.05 e or more.", "A Bader charge is not an oxidation state: in a salt it's usually smaller, and in an alloy it also counts how the atoms share the space.", "Our own script averages the atoms' charges, and gives any maximum of the density on a bond between two like atoms of a non-metal or metalloid to those atoms.", "The values leave out spin–orbit coupling.", "The remaining notes are on the crystal's structure and ground state.", "r²SCAN+rVV10 puts Cu's and Ag's filled d levels too high, so such a compound's gap is typically 0.6 to 1.1 eV too narrow, and can close."], "structure": {"cell": {"a": 6.923, "b": 10.786, "c": 11.703, "alpha": 104.56, "beta": 92.56, "gamma": 98.91}, "sites": [["Cu", "2i", 0.1921, 0.0377, 0.0226], ["C", "2i", 0.0647, 0.7207, 0.5934], ["C", "2i", 0.1017, 0.8076, 0.7857], ["C", "2i", 0.1061, 0.4139, 0.282], ["C", "2i", 0.2332, 0.0231, 0.2762], ["C", "2i", 0.2577, 0.566, 0.0295], ["C", "2i", 0.2663, 0.0812, 0.4988], ["C", "2i", 0.4003, 0.2132, 0.3614], ["C", "2i", 0.4437, 0.771, 0.1681], ["C", "2i", 0.4749, 0.27, 0.0119], ["N", "2i", 0.0167, 0.6998, 0.6993], ["N", "2i", 0.1727, 0.8345, 0.607], ["N", "2i", 0.1936, 0.8876, 0.7264], ["N", "2i", 0.2913, 0.0804, 0.1925], ["N", "2i", 0.3007, 0.1054, 0.3844], ["N", "2i", 0.3666, 0.1588, 0.9523], ["N", "2i", 0.3961, 0.2008, 0.2467], ["N", "2i", 0.4054, 0.6826, 0.0602], ["N", "2i", 0.4178, 0.1326, 0.8382], ["H", "2i", 0.0112, 0.6529, 0.509], ["H", "2i", 0.0156, 0.4726, 0.2472], ["H", "2i", 0.1124, 0.0815, 0.5142], ["H", "2i", 0.1835, 0.4702, 0.3666], ["H", "2i", 0.1138, 0.5937, 1.0425], ["H", "2i", 0.2862, 0.504, 0.0868], ["H", "2i", 0.2144, 0.382, 0.2218], ["H", "2i", 0.2809, 0.9784, 0.7624], ["H", "2i", 0.265, 0.5161, -0.0632], ["H", "2i", 0.3034, -0.0126, 0.501], ["H", "2i", 0.3551, 0.1591, 0.5668], ["H", "2i", 0.4697, 0.298, 0.4297], ["H", "2i", 0.4751, 0.3139, 0.1059], ["S", "2i", 0.0829, 0.8311, 0.9338], ["S", "2i", 0.0923, 0.8701, 0.2524], ["S", "2i", 0.3119, 0.7621, 0.2896], ["I", "2i", 0.3538, 0.434, 0.6839]], "relaxed_in": "r²SCAN+rVV10", "starting_structure": "a measured one from the Crystallography Open Database"}, "values": {"mean_charges_e": {"Cu": 0.64, "C": 0.74, "N": -0.97, "H": 0.14, "S": 0.1, "I": -0.67}, "charges_of_unlike_sites_e": {"C1": 1.09, "C2": 0.75, "C3": 0.31, "C4": 0.85, "C5": 0.31, "C6": 0.29, "C7": 1.07, "C8": 0.91, "C9": 1.07, "N1": -1.32, "N2": -0.75, "N3": -0.88, "N4": -0.77, "N5": -1.33, "N6": -0.8, "N7": -0.74, "N8": -1.34, "N9": -0.75, "H1": 0.16, "H2": 0.08, "H3": 0.07, "H4": 0.07, "H5": 0.07, "H6": 0.07, "H7": 0.08, "H8": 0.55, "H9": 0.1, "H10": 0.09, "H11": 0.1, "H12": 0.16, "H13": 0.2, "S1": -0.05, "S2": 0.16, "S3": 0.17}, "mean_basin_volumes_Å3": {"Cu": 14.1, "C": 8.4, "N": 12.5, "H": 5.9, "S": 25.8, "I": 56.1}}, "ground_state": {"method": "r²SCAN+rVV10", "program": "our DFT code", "energy_above_hull_meV_per_atom": 229, "magnetic_order": "none"}, "notes_on_the_results": {"notes": ["The remaining notes are on the crystal's structure and ground state.", "Its volume ends 6% smaller than in the measured structure from which it began. The calculation leaves out thermal and zero-point expansion."]}, "run_times": {"this_property": ["Our DFT code, r²SCAN+rVV10 single point with Bader charges (72 atoms, 60 k-points): 90 s on 16 vCPUs (AMD EPYC)."]}}